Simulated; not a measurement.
{"subject": "A step of wet etching: the Si–N bond of Si(OH)₂F–NHSiH₃, attacked in water by H₃PO₄, with 3 further water molecules", "context": "The cluster is a free molecule that stands for one site of silicon nitride, with no lattice to hold it. The etchant is met in hot phosphoric acid. Clusters and etchants are crossed systematically, so this needn't be a workable etch, and one step's rate isn't a film's etch rate.", "cluster_smiles": "O[Si:1](O)(F)[NH:2][SiH3]", "etchant_smiles": "[OH:3]P(O)(O)=O", "numbered_atoms": "1 is the centre, 2 leaves it, and 3 or an atom like it attacks. Protons on N, O, S and halogens are free to move, so the names are of the starting forms.", "total_charge": 0, "method": {"search": "A learned potential (OrbMol-v2), with a correction for the solvent that we fitted to DFT, searched at random for the complexes, intermediates and saddles, with protons passing directly or by way of the other molecules. It kept only paths on which the named etchant breaks the named bond, though a water may bind the centre too, and which leave the cluster's other bonds whole. So an attack by another of the molecules, on another bond or on a capping group may be faster. Most of that search ran on a quicker network that we taught to copy the potential, which then refined the lowest. All structures are closed shells, so no path by way of radicals, or of the solid's own electrons and holes, was searched.", "structures_and_vibrations": "B3LYP-D4 in PySCF, in a C-PCM continuum of water with SMD's radii (but at least 2 Å for metals), then converged the lowest candidates, followed each saddle downhill to both its ends by relaxations in short steps, and gave the vibrations, by differences of its forces. Its basis is def2-SVP on H to F, and def2-TZVP on heavier atoms without the main groups' f functions, with diffuse functions on N, chalcogens and halogens. Every structure, vibration and energy here is from DFT or beyond. ", "energies": "Final energies are single points by PySCF, in the def2-TZVPD basis with density fitting, in SMD's continuum of water at 25 °C, with SMD18's radii for Br and I and at least 2 Å for each metal. Elements past Kr have def2's scalar-relativistic core potentials, and there is no other relativity, no spin–orbit coupling and no counterpoise correction. The second continuum is C-PCM, with 1.2 times the van der Waals radii (1.32 Å for H, and at least 2.4 Å for metals) and no surface tensions. The values in a vacuum are on the same structures. There most ions with two or more negative charges don't bind their last electrons, which only the basis holds in. CCSD(T) is a composite estimate of its basis limit in a vacuum, with ωB97M-V's solvation energy added: Hartree–Fock in quadruple zeta, MP2's correlation extrapolated from triple and quadruple zeta (both by PySCF), and Psi4's DLPNO-CCSD(T) less its local MP2 in triple zeta, with its normal cut-offs, but for a tight one on pairs and looser ones on triples. The bases are jun-cc-pV(n+d)Z for H, B to F and Al to Cl, cc-pwCVnZ for the d block, and aug-cc-pwCVnZ less its highest diffuse shell for the heavier p block, with core potentials from Cu on. The d block's outer cores and the heavier p block's d shells are correlated, and other cores are frozen. On 14 small reactions of ours, the local approximation was 0.014 eV (0.6% of their mean size) from canonical CCSD(T) on average, and at most 0.04 eV (3%), and bound every complex a little too weakly.", "charges_and_bond_orders": "Charges, Wiberg's bond orders (both in intrinsic atomic orbitals) and frontier levels are ωB97M-V's in SMD. Atoms are numbered by their lines in that point's own structure, and angles are in degrees.", "free_energies": "A free energy adds to each method's energy the zero-point and thermal terms of a rigid rotor and harmonic oscillator, with Grimme's free-rotor entropy for soft modes, at 1 mol/L. Each state is the lowest arrangement that was found for it, with no symmetry number or entropy of conformers, so values are for one bond. Changes of conformer and of hydrogen bonds, the moves of protons away from an intermediate's centre or within the reactants' and products' complexes, and a metal's uptake of water are all taken to be fast.", "barriers_and_rates": "The barrier is the largest rise in free energy along the path, from the separate reactants, their complex, or any intermediate that is reached before that rise's top. B3LYP-D4, with estimated thermal terms, judges which minima off the path are so reached. But where such a minimum seemed deep enough to raise the barrier, and its way in lay within about 30 kJ/mol of that top, ωB97M-V at 25 °C settles it for all methods. Every method's barrier is along the path that is lowest by ωB97M-V, which needn't be its own lowest. Rates are Eyring's, with no tunnelling or recrossing. The continuum is that of pure water at 25 °C at every temperature, which is a rough stand-in for a hot or concentrated bath, and its own entropy is counted in the energy. Bringing molecules together costs a gas's entropy here, so a barrier from the separate reactants probably grows too fast with temperature, by roughly 15 kJ/mol in 100 K, and these rates give no reliable activation energy."}, "known_errors": "These calculations missed their check against measurements, in every method. On 31 measured rates of molecules in water, ωB97M-V's barriers are 13 kJ/mol (17%) off on average, which is over a hundredfold in rate. It orders 49 of 53 clearly different pairs of molecules' rates rightly, but its differences are about as far off as the measured ones are large. Against 19 etch rates of Si, Ge and their compounds, each taken as one site's barrier, it's 27 kJ/mol (30%) off, and orders only 16 of 21 clear pairs rightly, so it doesn't predict selectivities. Its 22 activation energies are 30 kJ/mol (51%) too low on average. No molecule tested an oxidation, fluoride's attack on Si, or any bond of Si or Ge but Si–O, and nothing tested HfO₂, ZrO₂, a low-k film or any III–V compound but AlN. For Si–N bonds, ωB97M-V's barriers are 38 kJ/mol (40%) too low on average against six etch rates of silicon nitride, and they wrongly make it faster than silica in dilute HF. In our own tests, three new searches in place of the one, with an earlier and less thorough way of following them up, moved 102 barriers by 4 kJ/mol (6%) on average, 13 of them by over 10, and by at most 26. Converging and vibrating the structures again in a triple-zeta basis on every atom moved 21 smaller cases' barriers by 1.2 kJ/mol (1.4%) on average, and by at most 4. The forces leave out the grid's response. Adding it, on a finer grid, moved 34 structures' free energies by 0.3 kJ/mol on average (0.4% of a typical barrier), and by at most 3.", "separate_reactants": {"about": "The zero of every level is the cluster alone at 1 mol/L, and the etchant together with its waters at 1 mol/L, each in the continuum.", "cluster": {"centre": "Si2", "centre's_charge": 1.97, "centre's_neighbours": [{"atoms": "Si2–N5", "group": "NH(Si), which leaves", "length_ang": 1.689, "bond_order": 0.81, "charge": -1.22, "hydrogen_bonds_accepted": 0}, {"atoms": "Si2–O1", "group": "OH", "length_ang": 1.632, "bond_order": 0.77, "charge": -0.91, "hydrogen_bonds_accepted": 0, "angle_from_the_leaving_atom": 114}, {"atoms": "Si2–O3", "group": "OH", "length_ang": 1.63, "bond_order": 0.76, "charge": -0.91, "hydrogen_bonds_accepted": 0, "angle_from_the_leaving_atom": 106}, {"atoms": "Si2–F4", "group": "F", "length_ang": 1.616, "bond_order": 0.61, "charge": -0.59, "hydrogen_bonds_accepted": 0, "angle_from_the_leaving_atom": 113}], "highest_filled_eV": -10.157, "lowest_empty_eV": 0.668}, "etchant_with_its_waters": {"molecules": "H₃PO₄ + 3 H₂O", "highest_filled_eV": -11.023, "imaginary_modes_counted_as_real_per_cm": ["14i"]}}, "mechanism": "associative: the centre takes a new group, and the bond breaks afterwards", "lowest_path_found": [{"point": "the reactants' complex", "molecules": "Si₂H₆NO₂F + H₃PO₄ + 3 H₂O", "free_energy_at_25_C_kJ_per_mol": {"ωB97M-V": 14.7, "PBE0-D3(BJ)": 8.8, "r²SCAN-D4": 7.5, "LC-ωPBE-D3(BJ)": 14.8, "ωB97M-V in C-PCM": 16.3}, "energy_without_thermal_terms_by_ωB97M-V_kJ_per_mol": -51.4, "centre": "Si2", "centre's_charge": 1.95, "centre's_neighbours": [{"atoms": "Si2–N5", "group": "NH(Si), which leaves", "length_ang": 1.696, "bond_order": 0.8, "charge": -1.21, "hydrogen_bonds_accepted": 0}, {"atoms": "Si2–O1", "group": "OH", "length_ang": 1.62, "bond_order": 0.79, "charge": -0.93, "hydrogen_bonds_accepted": 0, "angle_from_the_leaving_atom": 113}, {"atoms": "Si2–O3", "group": "OH", "length_ang": 1.635, "bond_order": 0.74, "charge": -0.9, "hydrogen_bonds_accepted": 1, "angle_from_the_leaving_atom": 112}, {"atoms": "Si2–F4", "group": "F", "length_ang": 1.617, "bond_order": 0.61, "charge": -0.59, "hydrogen_bonds_accepted": 0, "angle_from_the_leaving_atom": 111}]}, {"point": "saddle 1", "what": "Between the two ends of its descents, Si2–O11 forms.", "unstable_mode_per_cm": "117i", "that_mode_mostly_changes": ["Si2–O11"], "free_energy_at_25_C_kJ_per_mol": {"ωB97M-V": 29.9, "PBE0-D3(BJ)": 30.2, "r²SCAN-D4": 26.4, "LC-ωPBE-D3(BJ)": 30.9, "ωB97M-V in C-PCM": 30.8}, "energy_without_thermal_terms_by_ωB97M-V_kJ_per_mol": -41.0, "centre": "Si2", "centre's_charge": 1.91, "centre's_neighbours": [{"atoms": "Si2–N5", "group": "NH(Si), which leaves", "length_ang": 1.705, "bond_order": 0.79, "charge": -1.2, "hydrogen_bonds_accepted": 0}, {"atoms": "Si2–O1", "group": "OH", "length_ang": 1.646, "bond_order": 0.75, "charge": -0.9, "hydrogen_bonds_accepted": 0, "angle_from_the_leaving_atom": 122}, {"atoms": "Si2–O3", "group": "OH", "length_ang": 1.669, "bond_order": 0.68, "charge": -0.88, "hydrogen_bonds_accepted": 1, "angle_from_the_leaving_atom": 118}, {"atoms": "Si2–F4", "group": "F", "length_ang": 1.648, "bond_order": 0.56, "charge": -0.62, "hydrogen_bonds_accepted": 0, "angle_from_the_leaving_atom": 99}, {"atoms": "Si2–O11", "group": "O(P)", "length_ang": 2.276, "bond_order": 0.2, "charge": -0.99, "hydrogen_bonds_accepted": 1, "angle_from_the_leaving_atom": 81}]}, {"point": "intermediate 1", "what": "an adduct", "molecules": "Si₂H₉PNO₆F + 3 H₂O", "free_energy_at_25_C_kJ_per_mol": {"ωB97M-V": 23.2, "PBE0-D3(BJ)": 17.3, "r²SCAN-D4": 13.9, "LC-ωPBE-D3(BJ)": 17.8, "ωB97M-V in C-PCM": 13.4}, "energy_without_thermal_terms_by_ωB97M-V_kJ_per_mol": -50.1, "centre": "Si2", "centre's_charge": 1.88, "centre's_neighbours": [{"atoms": "Si2–N5", "group": "NH(Si), which leaves", "length_ang": 1.737, "bond_order": 0.73, "charge": -1.18, "hydrogen_bonds_accepted": 1}, {"atoms": "Si2–O1", "group": "OH", "length_ang": 1.679, "bond_order": 0.69, "charge": -0.87, "hydrogen_bonds_accepted": 1, "angle_from_the_leaving_atom": 122}, {"atoms": "Si2–O3", "group": "OH", "length_ang": 1.687, "bond_order": 0.66, "charge": -0.86, "hydrogen_bonds_accepted": 1, "angle_from_the_leaving_atom": 121}, {"atoms": "Si2–F4", "group": "F", "length_ang": 1.703, "bond_order": 0.51, "charge": -0.65, "hydrogen_bonds_accepted": 0, "angle_from_the_leaving_atom": 93}, {"atoms": "Si2–O11", "group": "O(P)", "length_ang": 1.848, "bond_order": 0.42, "charge": -0.97, "hydrogen_bonds_accepted": 0, "angle_from_the_leaving_atom": 87}]}, {"point": "saddle 2", "what": "Between the two ends of its descents, H29 moves from O14 to N5.", "unstable_mode_per_cm": "507i", "that_mode_mostly_changes": ["N5–H29", "O14–H29"], "free_energy_at_25_C_kJ_per_mol": {"ωB97M-V": 36.2, "PBE0-D3(BJ)": 25.1, "r²SCAN-D4": 21.3, "LC-ωPBE-D3(BJ)": 27.0, "ωB97M-V in C-PCM": 34.2}, "energy_without_thermal_terms_by_ωB97M-V_kJ_per_mol": -36.3, "centre": "Si2", "centre's_charge": 1.89, "centre's_neighbours": [{"atoms": "Si2–N5", "group": "NH(Si), which leaves", "length_ang": 1.783, "bond_order": 0.64, "charge": -1.11, "hydrogen_bonds_accepted": 1}, {"atoms": "Si2–O1", "group": "OH", "length_ang": 1.674, "bond_order": 0.7, "charge": -0.87, "hydrogen_bonds_accepted": 1, "angle_from_the_leaving_atom": 120}, {"atoms": "Si2–O3", "group": "OH", "length_ang": 1.68, "bond_order": 0.69, "charge": -0.87, "hydrogen_bonds_accepted": 1, "angle_from_the_leaving_atom": 119}, {"atoms": "Si2–F4", "group": "F", "length_ang": 1.709, "bond_order": 0.51, "charge": -0.65, "hydrogen_bonds_accepted": 0, "angle_from_the_leaving_atom": 91}, {"atoms": "Si2–O11", "group": "O(P)", "length_ang": 1.794, "bond_order": 0.47, "charge": -0.98, "hydrogen_bonds_accepted": 0, "angle_from_the_leaving_atom": 87}], "other_changing_bonds": [{"atoms": "N5–H29", "length_ang": 1.415, "bond_order": 0.32}, {"atoms": "O14–H29", "length_ang": 1.134, "bond_order": 0.51}]}, {"point": "intermediate 2", "what": "an adduct", "molecules": "Si₂H₉PNO₆F + 3 H₂O", "free_energy_at_25_C_kJ_per_mol": {"ωB97M-V": -0.5, "PBE0-D3(BJ)": -1.6, "r²SCAN-D4": -5.5, "LC-ωPBE-D3(BJ)": -2.7, "ωB97M-V in C-PCM": -1.6}, "energy_without_thermal_terms_by_ωB97M-V_kJ_per_mol": -82.8, "centre": "Si2", "centre's_charge": 1.91, "centre's_neighbours": [{"atoms": "Si2–N5", "group": "NH₂(Si), which leaves", "length_ang": 1.953, "bond_order": 0.44, "charge": -0.94, "hydrogen_bonds_accepted": 0}, {"atoms": "Si2–O1", "group": "OH", "length_ang": 1.665, "bond_order": 0.72, "charge": -0.89, "hydrogen_bonds_accepted": 1, "angle_from_the_leaving_atom": 87}, {"atoms": "Si2–O3", "group": "OH", "length_ang": 1.654, "bond_order": 0.74, "charge": -0.9, "hydrogen_bonds_accepted": 0, "angle_from_the_leaving_atom": 87}, {"atoms": "Si2–F4", "group": "F", "length_ang": 1.717, "bond_order": 0.5, "charge": -0.61, "hydrogen_bonds_accepted": 1, "angle_from_the_leaving_atom": 179}, {"atoms": "Si2–O7", "group": "O(P)", "length_ang": 1.678, "bond_order": 0.61, "charge": -0.98, "hydrogen_bonds_accepted": 0, "angle_from_the_leaving_atom": 88}]}, {"point": "saddle 3", "what": "Between the two ends of its descents, Si2–N5 breaks.", "unstable_mode_per_cm": "157i", "that_mode_mostly_changes": ["Si2–N5"], "free_energy_at_25_C_kJ_per_mol": {"ωB97M-V": 18.7, "PBE0-D3(BJ)": 18.9, "r²SCAN-D4": 13.1, "LC-ωPBE-D3(BJ)": 21.8, "ωB97M-V in C-PCM": 19.2}, "energy_without_thermal_terms_by_ωB97M-V_kJ_per_mol": -54.3, "centre": "Si2", "centre's_charge": 1.95, "centre's_neighbours": [{"atoms": "Si2–N5", "group": "NH₂(Si), which leaves", "length_ang": 2.446, "bond_order": 0.2, "charge": -0.98, "hydrogen_bonds_accepted": 0}, {"atoms": "Si2–O1", "group": "OH", "length_ang": 1.623, "bond_order": 0.78, "charge": -0.92, "hydrogen_bonds_accepted": 0, "angle_from_the_leaving_atom": 84}, {"atoms": "Si2–O3", "group": "OH", "length_ang": 1.629, "bond_order": 0.79, "charge": -0.89, "hydrogen_bonds_accepted": 0, "angle_from_the_leaving_atom": 84}, {"atoms": "Si2–F4", "group": "F", "length_ang": 1.656, "bond_order": 0.55, "charge": -0.59, "hydrogen_bonds_accepted": 1, "angle_from_the_leaving_atom": 177}, {"atoms": "Si2–O7", "group": "O(P)", "length_ang": 1.657, "bond_order": 0.65, "charge": -0.98, "hydrogen_bonds_accepted": 0, "angle_from_the_leaving_atom": 81}]}, {"point": "the products' complex", "molecules": "SiH₃PO₆F⁻ + SiH₆N⁺ + 3 H₂O", "free_energy_at_25_C_kJ_per_mol": {"ωB97M-V": -27.9, "PBE0-D3(BJ)": -35.0, "r²SCAN-D4": -38.1, "LC-ωPBE-D3(BJ)": -27.2, "ωB97M-V in C-PCM": -30.8}, "energy_without_thermal_terms_by_ωB97M-V_kJ_per_mol": -105.6, "centre": "Si2", "centre's_charge": 2.01, "centre's_neighbours": [{"atoms": "Si2–N5", "group": "NH₃(Si), which leaves", "length_ang": 4.438, "bond_order": 0, "charge": -0.8, "hydrogen_bonds_accepted": 0}, {"atoms": "Si2–O1", "group": "OH", "length_ang": 1.613, "bond_order": 0.8, "charge": -0.93, "hydrogen_bonds_accepted": 0}, {"atoms": "Si2–O3", "group": "OH", "length_ang": 1.618, "bond_order": 0.78, "charge": -0.92, "hydrogen_bonds_accepted": 1}, {"atoms": "Si2–F4", "group": "F", "length_ang": 1.602, "bond_order": 0.63, "charge": -0.58, "hydrogen_bonds_accepted": 0}, {"atoms": "Si2–O11", "group": "O(P)", "length_ang": 1.637, "bond_order": 0.69, "charge": -0.99, "hydrogen_bonds_accepted": 0}]}], "barrier": {"at_25_C_kJ_per_mol": {"ωB97M-V": 36.2, "PBE0-D3(BJ)": 30.2, "r²SCAN-D4": 26.4, "LC-ωPBE-D3(BJ)": 30.9, "ωB97M-V in C-PCM": 34.2}, "range_over_the_methods_kJ_per_mol": 9.8, "that_range_as_percent_of_ωB97M-V's_barrier": 27, "by_ωB97M-V_it_runs": "from the separate reactants to saddle 2", "its_parts_by_ωB97M-V_kJ_per_mol": {"energy_in_a_vacuum": -113.1, "the_continuum": 76.8, "zero_point_energy": 8.9, "thermal_enthalpy": -7.7, "minus_T_times_entropy": 71.3}, "the_same_rise_by_the_structures'_B3LYP-D4_kJ_per_mol": 29.1}, "rates": [{"celsius": 25, "barrier_by_ωB97M-V_kJ_per_mol": 36.2, "log10_of_the_rate_per_second_with_1_mol_per_L_of_etchant": {"ωB97M-V": 6.5, "PBE0-D3(BJ)": 7.5, "r²SCAN-D4": 8.2, "LC-ωPBE-D3(BJ)": 7.4, "ωB97M-V in C-PCM": 6.8}, "log10_of_the_dilute_rate_constant_from_the_separate_reactants_by_ωB97M-V_L_per_mol_s": 6.5}, {"celsius": 80, "barrier_by_ωB97M-V_kJ_per_mol": 49.2, "log10_of_the_rate_per_second_with_1_mol_per_L_of_etchant": {"ωB97M-V": 5.6, "PBE0-D3(BJ)": 6.7, "r²SCAN-D4": 7.2, "LC-ωPBE-D3(BJ)": 6.5, "ωB97M-V in C-PCM": 5.9}}, {"celsius": 160, "barrier_by_ωB97M-V_kJ_per_mol": 68.1, "log10_of_the_rate_per_second_with_1_mol_per_L_of_etchant": {"ωB97M-V": 4.7, "PBE0-D3(BJ)": 5.8, "r²SCAN-D4": 6.3, "LC-ωPBE-D3(BJ)": 5.7, "ωB97M-V in C-PCM": 5.0}}], "net_reaction": {"about": "That bond's reaction with the neutral reagent, between separate molecules in the continuum with no explicit water, each at 1 mol/L but for water, which is pure. Against eight measured equilibria, ωB97M-V's net reactions are 28 kJ/mol (109%) too favourable for the four in which HF replaces a borate's OH, and 6 (47%) off on average for the rest.", "smiles": "O=P(O)(O)O + O[Si](O)(F)N[SiH3] >> N[SiH3] + O=P(O)(O)O[Si](O)(O)F", "free_energy_at_25_C_kJ_per_mol": {"ωB97M-V": -22.2, "PBE0-D3(BJ)": -20.4, "r²SCAN-D4": -24.4, "LC-ωPBE-D3(BJ)": -20.7, "CCSD(T)": -23.2, "ωB97M-V in C-PCM": -25.5}, "energy_without_thermal_terms_by_ωB97M-V_kJ_per_mol": -23.2}, "other_saddles_or_held_points": {"about": "These are the structures' own B3LYP-D4 energies, with no thermal terms, above the reactants' complex. None is on the paths above.", "list": [{"between": ["intermediate 2", "an adduct"], "is_a_saddle": true, "energy_kJ_per_mol": 16.0, "changing_bonds_ang": ["O–H 1.25", "O–H 1.17"]}, {"between": ["intermediate 1", "an adduct"], "is_a_saddle": true, "energy_kJ_per_mol": 25.6, "changing_bonds_ang": ["O–H 1.27", "O–H 1.15"]}, {"between": ["the reactants' complex", "intermediate 2"], "is_a_saddle": true, "energy_kJ_per_mol": 36.1, "changing_bonds_ang": ["Si–O 2.49"]}, {"between": ["an adduct", "an adduct"], "is_a_saddle": true, "energy_kJ_per_mol": 42.4, "changing_bonds_ang": ["N–H 1.27", "O–H 1.25"]}]}, "starts_in_the_search": 9819, "series": ["Si–NHSiH₃, with OH or F on the centre, in which what changes is the number of F groups on the centre", "Si(OH)₂F–NHSiH₃ with each etchant"], "structures_ang": {"the separate cluster": ["O 1.959 0.740 -1.423", "Si 1.057 0.473 -0.090", "O 0.198 1.749 0.450", "F 2.207 0.160 1.001", "N -0.049 -0.793 -0.254", "Si -1.603 -1.010 0.503", "H 1.513 0.942 -2.260", "H 0.645 2.540 0.787", "H 0.229 -1.545 -0.888", "H -1.541 -0.565 1.915", "H -2.675 -0.238 -0.178", "H -1.939 -2.452 0.436"], "the reactants' complex": ["O 1.049 1.546 -1.475", "Si 1.996 0.254 -1.234", "O 1.243 -1.136 -1.651", "F 3.172 0.463 -2.324", "N 2.626 0.175 0.339", "Si 2.722 1.384 1.585", "O -1.399 -2.916 0.509", "P -1.688 -1.502 0.170", "O -1.394 -1.095 -1.327", "O -3.210 -1.160 0.340", "O -0.833 -0.550 1.086", "O 1.274 -3.336 -0.219", "O -1.019 1.924 0.248", "O -3.662 1.362 -0.346", "H 0.269 1.712 -0.888", "H 1.364 -1.973 -1.101", "H 2.955 -0.751 0.625", "H 1.666 1.212 2.617", "H 2.561 2.714 0.955", "H 4.039 1.298 2.263", "H -1.969 1.905 -0.020", "H -3.947 1.465 -1.269", "H -3.456 -0.218 0.086", "H -0.873 0.430 0.848", "H 0.350 -3.298 0.123", "H -0.923 2.656 0.876", "H -0.421 -1.100 -1.566", "H 1.839 -3.294 0.568", "H -4.331 1.828 0.182"], "saddle 1": ["O -2.232 0.946 -0.849", "Si -2.193 0.718 0.780", "O -2.538 -0.841 1.267", "F -3.656 1.408 1.096", "N -1.215 1.669 1.803", "Si 0.426 1.527 2.342", "O -0.055 -2.273 -1.170", "P 0.241 -1.653 0.231", "O 1.734 -1.892 0.594", "O -0.532 -2.518 1.283", "O -0.170 -0.205 0.294", "O 0.060 -0.679 -3.162", "O 3.358 -0.605 -0.902", "O 1.369 1.147 -1.623", "H -1.470 0.602 -1.336", "H -3.429 -0.989 1.622", "H -1.739 2.406 2.276", "H 0.746 0.210 2.945", "H 1.441 1.838 1.308", "H 0.566 2.552 3.413", "H 2.769 0.107 -1.254", "H 2.420 -1.415 -0.016", "H -1.421 -2.082 1.444", "H -0.038 -1.631 -1.979", "H -0.813 -0.374 -3.457", "H 3.636 -1.118 -1.677", "H 0.503 0.114 -2.774", "H 1.417 2.114 -1.655", "H 0.816 0.919 -0.845"], "intermediate 1": ["O -1.422 1.370 -1.794", "Si -1.259 0.955 -0.175", "O -1.998 -0.476 0.327", "F -2.610 1.881 0.291", "N -0.184 1.815 0.884", "Si 1.530 2.033 0.644", "O 0.890 -1.696 -2.479", "P 0.588 -1.500 -0.975", "O 1.876 -1.942 -0.256", "O -0.597 -2.427 -0.532", "O 0.202 -0.061 -0.673", "O 1.759 -1.988 2.241", "O -0.514 -0.120 -3.867", "O -0.020 -0.138 3.066", "H -2.163 1.967 -1.978", "H -2.907 -0.395 0.650", "H -0.629 2.603 1.357", "H 1.919 3.196 1.483", "H 2.318 0.862 1.091", "H 1.893 2.335 -0.763", "H -0.901 0.461 -3.159", "H 0.291 0.331 3.856", "H -1.331 -1.855 -0.130", "H -1.270 -0.557 -4.289", "H 1.421 -2.843 2.551", "H 0.310 -1.092 -3.108", "H 1.825 -1.974 0.801", "H 1.102 -1.307 2.560", "H -0.117 0.561 2.376"], "saddle 2": ["O -1.335 1.407 -1.689", "Si -1.180 0.823 -0.128", "O -1.960 -0.595 0.323", "F -2.488 1.773 0.427", "N -0.075 1.614 1.027", "Si 1.606 1.960 0.569", "O 1.018 -1.575 -2.588", "P 0.647 -1.578 -1.062", "O 1.791 -2.124 -0.280", "O -0.659 -2.471 -0.922", "O 0.230 -0.149 -0.662", "O 1.534 -1.957 2.390", "O -0.583 -0.009 -3.889", "O 0.044 0.003 2.998", "H -2.059 2.040 -1.809", "H -2.864 -0.494 0.653", "H -0.517 2.436 1.451", "H 2.018 3.114 1.406", "H 2.470 0.806 0.884", "H 1.731 2.331 -0.857", "H -0.918 0.537 -3.132", "H 0.449 0.455 3.759", "H -1.360 -1.965 -0.418", "H -1.363 -0.462 -4.245", "H 1.140 -2.796 2.676", "H 0.389 -1.012 -3.161", "H 1.640 -2.037 1.402", "H 0.653 -0.806 2.750", "H 0.000 0.730 2.129"], "intermediate 2": ["O -1.372 0.400 -1.705", "Si -0.518 1.165 -0.498", "O 0.032 2.723 -0.573", "F -1.957 1.621 0.321", "N 1.106 0.659 -1.457", "Si 2.666 1.387 -0.901", "O 0.016 0.248 0.801", "P -0.188 -1.053 1.646", "O -1.435 -1.798 1.045", "O -0.629 -0.606 3.076", "O 1.052 -1.870 1.687", "O 1.674 -2.217 -0.990", "O -1.031 -2.420 -1.442", "O -2.401 1.273 3.002", "H -2.336 0.463 -1.618", "H -0.527 3.389 -0.147", "H 0.966 0.883 -2.450", "H 2.827 2.686 -1.578", "H 3.741 0.455 -1.309", "H 2.628 1.518 0.566", "H 1.208 -0.372 -1.430", "H -1.318 -2.120 0.081", "H -1.358 0.110 3.103", "H 1.630 -2.201 -0.005", "H 2.441 -2.759 -1.226", "H -0.047 -2.492 -1.425", "H -1.193 -1.518 -1.790", "H -2.371 1.482 2.045", "H -3.306 0.964 3.170"], "saddle 3": ["O -1.149 0.893 -1.268", "Si -0.576 1.484 0.131", "O 0.051 2.983 0.243", "F -2.018 1.898 0.833", "N 1.610 0.916 -0.808", "Si 1.893 1.330 -2.499", "O -0.072 0.387 1.266", "P -0.340 -1.063 1.821", "O -1.463 -1.683 0.909", "O -1.001 -0.895 3.221", "O 0.911 -1.854 1.888", "O 1.886 -2.223 -0.670", "O -0.597 -1.753 -1.570", "O -2.911 0.829 3.254", "H -0.896 -0.020 -1.546", "H 0.951 3.160 -0.061", "H 1.678 -0.098 -0.662", "H 1.067 0.429 -3.329", "H 3.320 1.181 -2.881", "H 1.489 2.742 -2.698", "H 2.299 1.327 -0.169", "H -1.206 -1.818 -0.059", "H -1.787 -0.238 3.266", "H 1.646 -2.216 0.287", "H 2.365 -3.051 -0.823", "H -0.952 -2.347 -2.248", "H 0.347 -2.019 -1.405", "H -2.759 1.297 2.409", "H -3.787 0.422 3.167"], "the products' complex": ["O 1.253 2.908 -0.831", "Si 2.050 1.507 -0.781", "O 1.398 0.410 -1.775", "F 3.545 1.855 -1.239", "N -1.362 -1.280 -0.245", "Si -2.797 -2.254 0.289", "O -0.081 0.329 1.649", "P 1.385 0.009 1.788", "O 1.948 0.522 3.193", "O 1.811 -1.414 1.636", "O 2.203 0.915 0.737", "O 1.322 -2.122 -0.946", "O -1.463 0.867 -2.098", "O -1.145 2.397 0.257", "H -1.571 -0.584 -1.001", "H 1.428 -0.563 -1.544", "H -0.572 -1.852 -0.603", "H -2.312 -3.155 1.351", "H -3.786 -1.278 0.784", "H -3.274 -2.988 -0.899", "H -1.528 1.511 -1.361", "H 0.330 2.889 -0.456", "H -0.943 -0.707 0.532", "H 1.656 1.416 3.442", "H 1.604 -2.025 0.001", "H 1.876 -2.815 -1.335", "H -0.498 0.755 -2.213", "H -0.841 1.696 0.888", "H -1.634 3.049 0.780"]}, "run_times": ["search by a learned potential (OrbMol-v2) plus a model of solvation (29 atoms): 791 s on 32 vCPUs (AMD EPYC).", "convergence of saddles, with the descents to their ends, by B3LYP-D4 in C-PCM water, in PySCF, 7 runs (29 atoms): 385 to 901 s each on 16 vCPUs (AMD EPYC, Intel Xeon).", "relaxation of the lowest candidates by B3LYP-D4 in C-PCM water, in PySCF, 4 runs (29 atoms): 412 to 579 s each on 16 vCPUs (AMD EPYC, Intel Xeon).", "vibrations by B3LYP-D4 in C-PCM water, in PySCF, 7 runs (29 atoms): 612 to 931 s each on 32 vCPUs (AMD EPYC, Intel Xeon).", "search by a learned potential (OrbMol-v2) plus a model of solvation, 3 runs (12 to 17 atoms): 90 to 428 s each on 16 vCPUs (AMD EPYC, Intel Xeon).", "relaxation of the lowest candidates by B3LYP-D4 in C-PCM water, in PySCF, 5 runs (7 to 17 atoms): 19 to 359 s each on 4 vCPUs (AMD EPYC).", "vibrations by B3LYP-D4 in C-PCM water, in PySCF, 3 runs (7 to 12 atoms): 32 to 370 s each on 4 vCPUs (AMD EPYC).", "vibrations by B3LYP-D4 in C-PCM water, in PySCF, 2 runs (13 to 17 atoms): 157 to 212 s each on 16 vCPUs (AMD EPYC, Intel Xeon).", "search by a learned potential (OrbMol-v2) plus a model of solvation, 2 runs (7 to 8 atoms): 22 to 161 s each on 4 vCPUs (AMD EPYC).", "def2-TZVPD single points in PySCF, in four functionals in SMD water, and in ωB97M-V also in C-PCM and a vacuum, 7 runs (29 atoms): 608 to 716 s each on 8 vCPUs (AMD EPYC).", "def2-TZVPD single points in PySCF, in four functionals in SMD water, and in ωB97M-V also in C-PCM and a vacuum, 5 runs (7 to 17 atoms): 45 to 300 s each on 4 vCPUs (AMD EPYC)."]}